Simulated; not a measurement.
{"material": "amorphous La₂O₃", "defect": "Ga in place of La", "method": "These results are calculated by density functional theory, in the hybrid HSE06 unless a key names another functional. The film is modelled by 6 periodic cells, with no surface, which were chosen from 9 for a low energy and a wide gap. First the learned potential PET-MAD-S 1.6 quenched them from the melt at about 400 K/ps, with springs to keep hot anions from pairing. r²SCAN then aged each by keeping whichever of over 100 local disturbances lowered it, and r²SCAN+rVV10 relaxed it to zero stress. Plain r²SCAN then relaxed its atoms once more. Each site is a random La atom of a cell. The film only relaxes about the defect, and isn't melted or annealed with it, so an impurity that was there during growth may be bonded otherwise. Our plane-wave PAW DFT code relaxed each charge at fixed volume and spin, first in r²SCAN (500 eV) from distorted starts and from the neighbouring charges' structures, and then in HSE06 (450 eV) from the best of those, at Γ. Spin–orbit coupling and zero-point motion are left out. Charged cells have Kumagai and Oba's correction, and vertical levels that of Gake et al., both in our own code, with the film's dielectric constants from perturbation theory in r²SCAN, at Γ in one to three of its cells.", "known_error": "In our tests, mostly on vacancies, H and main-group guests in oxides and nitrides, a site's thermodynamic level in HSE06 moved by 0.05 eV in VASP at the same structures (root mean square), by 0.2 in a cell four times as large, and by 0.2 with 60% more starts, which moved a mean of six sites by 0.1. Most hardly moved, and a few by 1 eV or more. Those starts moved HSE06's vertical levels by 0.4 eV, and formation energies in both HSE06 and r²SCAN by 0.2, apart from two sites in Si₃N₄. Where we compared them, HSE06's gaps of such cells lay from about 1.5 eV under measured ones (SiO₂ and AlN) to about 1 over (Nb₂O₅), so whether a level near an edge is in a real film's gap isn't settled.", "check_against_measurements": "In HSE06, eleven vertical levels in amorphous oxides were 0.9 eV from measured absorption, photoemission and detrapping energies (root mean square), which misses our bar of 0.6, though an absorption also has the attraction that these leave out. The error in a change was 1.2 eV, against 2.1 for predicting none. HSE06's thermodynamic levels in two silicate glasses failed against redox potentials in melts: under 80% of pairs were in order, and changes were worse than predicting none. A melt compensates each charge and these cells don't, and the errors follow the defect's charge, by about 1 eV for each unit.", "definitions": "A level is the Fermi level at which two relaxed charges are equal in energy, whatever barrier lies between them. A vertical level keeps the atoms of its first charge, and has no attraction between electron and hole. Each method's edges are its own highest filled and lowest empty levels of the same cell with nothing added. They can be tail states, and they and the film's own traps can lie on the miscoordinated atoms that a fast quench leaves. U is the level at which a charge gains an electron less that at which it loses one. It is given only at sites where every carrier is on or beside the defect, and the spin on the Ga changes in both steps with no bond between anions made or broken, so its mean needn't be the difference of the mean levels. A carrier counts as spread if under about half of it lies in a sphere of 15 atoms' volume. So small a cell can't hold a shallow, hydrogen-like state. A state with no unpaired electron is spin-restricted. Each method has its own state of each charge, which is the lowest that it found, except that one with a spread carrier has to be 0.7 eV lower to count, and one with a carrier trapped elsewhere 0.5 eV. Charges that weren't tried can be lower, as the film itself can trap further carriers. A bond is any contact within 0.45 Å of the covalent radii's sum that no third atom bridges at over 80°. Formation energies have the Fermi level at the method's own valence edge, and exchange atoms with α-Ga and double hcp La. They leave out what the glass itself gained, where undoing the defect shows a gain. If the Ga held all the change, its formal valence would be the charge plus 3. An atom's spin or share is that in its Voronoi cell.", "charges_tried": ["+1", "0", "−1", "−2"], "site": "5 of 6", "place_angstrom": [1.34, 4.95, 6.2], "bonds_of_the_La_that_was_there_in_r2scan": "O at 2.26, O at 2.41, O at 2.41, O at 2.53, O at 2.54, O at 2.87 Å", "the_host_cells_atoms_by_number_of_bonds_in_r2scan": {"La": {"5": 8, "6": 17, "7": 15, "8": 2}, "O": {"3": 3, "4": 47, "5": 12, "6": 1}}, "structure_before_relaxing_made_from_the_r2scan_host": {"lattice_angstrom": [[12.421, 0.421, 0.186], [0.425, 12.312, 0.241], [0.185, 0.238, 12.143]], "positions_angstrom": {"La1": [4.16, 7.69, 5.84], "La2": [9.65, 11.9, 9.86], "La3": [10.95, 7.91, 4.19], "La4": [7.41, 8.99, 4.88], "La5": [1.46, 9.87, 4.12], "La6": [0.98, 8.54, 7.6], "La7": [1.62, 6.64, 2.17], "La8": [3.49, 9.17, 10.96], "La9": [10.35, 8.55, 9.67], "La10": [2.48, 11.75, 0.96], "La11": [3.89, 10.97, 7.68], "La12": [0.43, 1.17, 6.45], "La13": [2.88, 1.97, 9.9], "La14": [11.09, 0.85, 3.43], "La15": [5.96, 11.67, 10.76], "La16": [8.38, 11.49, 2.75], "La17": [4.83, 6.02, 12.04], "La18": [8.47, 5.75, 6.68], "La19": [6.52, 2.39, 9.13], "La20": [6.88, 8.6, 8.55], "La21": [10.77, 6.17, 0.32], "La22": [4.8, 8.68, 2.32], "La23": [4.47, 5.54, 8.35], "La24": [11.04, 4.44, 4.1], "La25": [4.81, 12.5, 3.65], "La26": [11.62, 10.38, 1.04], "La27": [1.58, 5.58, 10.2], "La28": [1.01, 11.6, 9.94], "La29": [7.2, 2.44, 3.92], "La30": [7.65, 8.65, 12.23], "La31": [7.83, 6.08, 2.73], "La32": [10.48, 10.85, 6.29], "La33": [9.29, 2.31, 6.63], "La34": [1.57, 3.12, 1.08], "La35": [8.09, 5.39, 10.48], "La36": [11.13, 4.41, 8.86], "La37": [4.08, 2.4, 6.28], "La38": [5.24, 2.47, 0.69], "La39": [7.07, 12.0, 6.69], "La40": [11.02, 2.14, 12.18], "La41": [4.62, 4.96, 3.65], "O42": [3.0, 7.71, 3.79], "O43": [6.21, 4.19, 10.94], "O44": [0.93, 1.55, 11.61], "O45": [8.65, 6.51, 12.48], "O46": [6.22, 6.57, 7.38], "O47": [10.91, 5.13, 6.61], "O48": [0.17, 11.58, 5.33], "O49": [8.94, 6.93, 8.77], "O50": [10.26, 6.12, 2.58], "O51": [5.58, 9.43, 6.55], "O52": [8.47, 3.92, 8.38], "O53": [4.4, 3.28, 8.46], "O54": [2.92, 3.92, 11.28], "O55": [3.86, 4.99, 5.91], "O56": [12.84, 6.0, 4.26], "O57": [6.54, 7.21, 10.6], "O58": [2.16, 9.82, 9.03], "O59": [6.74, 2.1, 6.32], "O60": [6.37, 0.97, 2.03], "O61": [1.81, 2.81, 5.64], "O62": [5.86, 7.16, 4.21], "O63": [1.36, 10.24, 11.85], "O64": [5.23, 9.75, 0.22], "O65": [5.13, 9.86, 9.39], "O66": [8.86, 0.67, 4.42], "O67": [4.46, 12.48, 5.9], "O68": [12.52, 8.84, 2.68], "O69": [11.47, 10.37, 8.65], "O70": [3.43, 11.86, 10.85], "O71": [0.65, 5.27, 0.39], "O72": [5.96, 6.87, 1.39], "O73": [3.56, 6.82, 10.21], "O74": [2.58, 9.47, 6.21], "O75": [9.76, 10.01, 4.17], "O76": [1.96, 0.55, 8.1], "O77": [4.83, 2.62, 4.08], "O78": [1.05, 4.01, 8.54], "O79": [11.15, 2.11, 8.19], "O80": [6.52, 4.14, 2.39], "O81": [6.75, 11.35, 4.43], "O82": [8.04, 13.15, 10.68], "O83": [10.39, 4.28, 11.19], "O84": [0.61, 11.32, 2.32], "O85": [4.95, 1.61, 10.93], "O86": [12.11, 9.07, 5.85], "O87": [11.63, 2.87, 2.13], "O88": [8.2, 9.97, 10.22], "O89": [8.64, 4.17, 4.69], "O90": [7.45, 9.22, 2.36], "O91": [10.29, 12.47, 1.75], "O92": [10.29, 8.6, -0.15], "O93": [3.28, 4.7, 1.86], "O94": [2.38, 6.64, 7.57], "O95": [11.16, 2.42, 5.19], "O96": [3.21, 1.4, 1.52], "O97": [11.44, 12.35, 11.29], "O98": [5.79, 12.6, 8.54], "O99": [9.22, 12.53, 7.67], "O100": [3.27, 7.61, 0.82], "O101": [3.46, 10.71, 2.91], "O102": [8.82, 7.14, 4.86], "O103": [11.84, 6.82, 9.96], "O104": [8.43, 9.8, 6.94], "Ga105": [1.34, 4.95, 6.2]}}, "gap_in_hse06_ev": 4.7, "gap_in_r2scan_ev": 3.69, "levels": [{"charges": "+1/0", "above_valence_edge_in_hse06_ev": 0.96, "below_conduction_edge_in_hse06_ev": 3.74, "above_valence_edge_in_r2scan_ev": 0.31, "notes_on_hse06": ["Here a carrier lies mainly on the film's atoms beyond the defect's first neighbours at charge +1, in a trap that the film has anyway or that the defect made."]}, {"charges": "0/−1", "above_valence_edge_in_hse06_ev": 4.35, "below_conduction_edge_in_hse06_ev": 0.35, "above_valence_edge_in_r2scan_ev": 3.53}, {"charges": "−1/−2", "above_valence_edge_in_hse06_ev": 3.04, "below_conduction_edge_in_hse06_ev": 1.66, "above_valence_edge_in_r2scan_ev": 2.32}, {"charges": "0/−2", "above_valence_edge_in_hse06_ev": 3.69, "below_conduction_edge_in_hse06_ev": 1.0, "above_valence_edge_in_r2scan_ev": 2.92}], "vertical_levels": [{"from_charge": "−1", "to_charge": "0", "above_valence_edge_in_hse06_ev": 2.17, "below_conduction_edge_in_hse06_ev": 2.53}, {"from_charge": "−1", "to_charge": "−2", "above_valence_edge_in_hse06_ev": 4.6, "below_conduction_edge_in_hse06_ev": 0.09}, {"from_charge": "−2", "to_charge": "−1", "above_valence_edge_in_hse06_ev": 1.37, "below_conduction_edge_in_hse06_ev": 3.33}], "u_by_charge_in_hse06_ev": {"−1": -1.31}, "states_in_hse06": [{"charge": "+1", "unpaired_electrons": 1, "carriers": "some trapped elsewhere in the film", "lowest_of_the_charges_tried_at_fermi_levels": "below 0.96 eV", "formation_energy_in_r2scan_ev": 3.65, "correction_included_in_hse06_ev": -0.11, "bonds_of_the_added_Ga": "O at 1.83, O at 1.86, O at 1.89, O at 1.93 Å", "atoms_with_most_spin": [{"atom": "O70", "spin": 0.66, "from_the_added_atom_angstrom": 7.0, "bonds": "La at 2.54, La at 2.58, La at 2.67, La at 2.71, La at 2.83, La at 2.97 Å"}, {"atom": "O76", "spin": 0.29, "from_the_added_atom_angstrom": 5.2, "bonds": "La at 2.38, La at 2.38, La at 2.54, La at 2.55 Å"}], "other_minima": [{"uncorrected_energy_over_this_in_hse06_ev": 0.47, "unpaired_electrons": 1}], "unpaired_electrons_tried_in_either_method": [1], "starts": {"HSE06": 3, "r²SCAN": 9}, "largest_force_ev_per_angstrom": 0.014, "relaxed_positions_of_atoms_that_moved_over_0.15_angstrom": {"La2": [9.54, 11.81, 9.93], "La3": [10.87, 8.06, 4.19], "La6": [0.93, 8.22, 7.49], "La8": [3.32, 9.08, 10.83], "La12": [0.64, 1.2, 6.32], "La13": [2.71, 2.12, 9.92], "La15": [5.85, 11.62, 10.64], "La21": [10.78, 6.05, 0.49], "La22": [4.76, 8.76, 2.14], "La23": [4.28, 5.5, 8.18], "La24": [11.23, 4.56, 4.39], "La27": [1.61, 5.6, 10.5], "La28": [0.79, 11.37, 9.74], "La30": [7.86, 8.49, 12.28], "La31": [7.92, 5.95, 2.84], "La33": [9.43, 2.36, 6.67], "La34": [1.64, 3.07, 1.21], "La35": [8.2, 5.27, 10.47], "La36": [11.43, 4.48, 8.77], "La39": [7.23, 12.0, 6.76], "La40": [11.17, 2.18, 12.15], "La41": [4.75, 4.96, 3.51], "O42": [3.09, 7.87, 3.65], "O43": [6.33, 4.07, 10.97], "O44": [1.03, 1.58, 11.72], "O45": [8.7, 6.32, 12.62], "O47": [10.63, 5.01, 6.61], "O50": [10.38, 6.1, 2.73], "O54": [3.07, 3.93, 11.47], "O55": [3.91, 4.98, 5.68], "O56": [13.31, 5.87, 4.5], "O58": [2.05, 9.62, 8.9], "O61": [1.75, 3.2, 6.06], "O64": [4.44, 10.21, 0.18], "O67": [3.64, 12.66, 5.79], "O70": [3.21, 11.87, 10.36], "O71": [0.65, 5.25, 0.57], "O73": [3.59, 6.73, 10.04], "O76": [1.84, 0.42, 8.23], "O78": [1.17, 3.83, 9.24], "O79": [11.35, 2.23, 8.04], "O81": [6.72, 11.49, 4.55], "O82": [7.86, 13.05, 10.59], "O83": [10.52, 4.35, 11.09], "O85": [4.81, 1.5, 10.9], "O90": [7.28, 9.5, 2.15], "O92": [10.25, 8.39, -0.15], "O94": [2.19, 6.3, 7.1], "O95": [11.31, 2.47, 5.15], "O98": [5.66, 12.51, 8.37], "O99": [9.34, 12.56, 7.75], "O100": [3.26, 7.49, 0.68], "O103": [12.14, 7.0, 9.56], "Ga105": [1.98, 4.99, 5.75]}}, {"charge": "0", "unpaired_electrons": 0, "lowest_of_the_charges_tried_at_fermi_levels": "above 0.96 eV and below 3.69 eV", "formation_energy_in_r2scan_ev": 3.96, "bonds_of_the_added_Ga": "O at 1.84, O at 1.86, O at 1.89, O at 1.93 Å", "unpaired_electrons_tried_in_either_method": [0], "starts": {"HSE06": 1, "r²SCAN": 12}, "largest_force_ev_per_angstrom": 0.038, "relaxed_positions_of_atoms_that_moved_over_0.15_angstrom": {"La3": [10.88, 8.05, 4.19], "La6": [0.96, 8.33, 7.52], "La12": [0.6, 1.23, 6.36], "La13": [2.73, 2.04, 9.93], "La15": [5.83, 11.65, 10.65], "La23": [4.25, 5.52, 8.2], "La24": [11.17, 4.58, 4.41], "La27": [1.61, 5.55, 10.5], "La28": [0.97, 11.44, 9.87], "La36": [11.36, 4.45, 8.85], "La39": [7.21, 12.02, 6.79], "La41": [4.74, 4.96, 3.54], "O42": [3.05, 7.86, 3.7], "O46": [6.06, 6.58, 7.39], "O47": [10.62, 5.03, 6.65], "O50": [10.38, 6.12, 2.71], "O54": [3.07, 3.91, 11.49], "O55": [3.86, 5.06, 5.71], "O56": [13.27, 5.89, 4.53], "O58": [2.13, 9.67, 8.95], "O61": [1.76, 3.21, 6.06], "O67": [3.64, 12.66, 5.75], "O71": [0.64, 5.24, 0.57], "O73": [3.56, 6.78, 10.05], "O76": [1.8, 0.47, 8.18], "O78": [1.11, 3.75, 9.29], "O79": [11.28, 2.24, 8.07], "O81": [6.72, 11.53, 4.57], "O82": [7.88, 13.01, 10.46], "O90": [7.37, 9.38, 2.35], "O94": [2.07, 6.28, 7.19], "O98": [5.57, 12.61, 8.31], "O99": [9.37, 12.55, 7.7], "Ga105": [1.92, 5.02, 5.79]}}, {"charge": "−1", "unpaired_electrons": 1, "carriers": "on or beside the defect", "formation_energy_in_r2scan_ev": 7.49, "correction_included_in_hse06_ev": 0.21, "bonds_of_the_added_Ga": "O at 1.86, O at 1.93, O at 1.93 Å", "atoms_with_most_spin": [{"atom": "Ga105", "spin": 0.41}, {"atom": "O56", "spin": 0.11, "from_the_added_atom_angstrom": 1.9, "bonds": "Ga at 1.93, La at 2.40, La at 2.65, La at 2.67 Å"}, {"atom": "La41", "spin": 0.1, "from_the_added_atom_angstrom": 3.3, "bonds": "O at 2.24, O at 2.30, O at 2.38, O at 2.39, O at 2.71 Å"}], "other_minima": [{"uncorrected_energy_over_this_in_hse06_ev": 0.15, "unpaired_electrons": 1}], "unpaired_electrons_tried_in_either_method": [1], "starts": {"HSE06": 2, "r²SCAN": 20}, "largest_force_ev_per_angstrom": 0.029, "relaxed_positions_of_atoms_that_moved_over_0.15_angstrom": {"La6": [1.0, 8.23, 7.53], "La7": [1.72, 6.65, 2.29], "La12": [0.65, 1.31, 6.3], "La13": [2.71, 2.06, 9.93], "La15": [5.81, 11.67, 10.66], "La18": [8.27, 5.71, 6.71], "La21": [10.74, 6.15, 0.52], "La23": [4.28, 5.48, 8.15], "La24": [11.01, 4.55, 4.36], "La27": [1.57, 5.59, 10.52], "La28": [0.95, 11.43, 9.81], "La33": [9.4, 2.41, 6.71], "La36": [11.4, 4.52, 8.77], "La39": [7.23, 12.02, 6.78], "O42": [3.06, 7.94, 3.69], "O44": [0.98, 1.59, 11.75], "O46": [6.1, 6.67, 7.45], "O47": [10.49, 4.91, 6.65], "O52": [8.26, 3.89, 8.45], "O54": [3.02, 3.93, 11.48], "O55": [4.43, 4.8, 5.91], "O56": [12.81, 6.12, 4.56], "O58": [2.12, 9.66, 8.93], "O61": [1.77, 3.33, 5.87], "O67": [3.62, 12.67, 5.74], "O71": [0.62, 5.27, 0.6], "O73": [3.49, 6.77, 10.05], "O76": [1.78, 0.49, 8.16], "O78": [1.15, 3.81, 9.24], "O79": [11.32, 2.31, 8.05], "O81": [6.74, 11.53, 4.56], "O82": [7.88, 13.01, 10.51], "O83": [10.5, 4.42, 11.1], "O90": [7.4, 9.37, 2.34], "O92": [10.44, 8.46, -0.16], "O94": [2.31, 6.34, 6.89], "O98": [5.61, 12.59, 8.33], "O99": [9.39, 12.57, 7.71], "O103": [12.2, 7.02, 9.43], "Ga105": [1.9, 5.13, 5.44]}}, {"charge": "−2", "unpaired_electrons": 0, "carriers": "on or beside the defect", "lowest_of_the_charges_tried_at_fermi_levels": "above 3.69 eV", "formation_energy_in_r2scan_ev": 9.8, "correction_included_in_hse06_ev": 0.49, "bonds_of_the_added_Ga": "O at 1.93, O at 1.98, La at 3.47, La at 3.53 Å", "unpaired_electrons_tried_in_either_method": [0, 2], "starts": {"HSE06": 1, "r²SCAN": 30}, "largest_force_ev_per_angstrom": 0.033, "relaxed_positions_of_atoms_that_moved_over_0.15_angstrom": {"La1": [4.36, 7.79, 5.85], "La4": [7.53, 9.11, 4.86], "La6": [1.17, 8.13, 7.55], "La9": [10.5, 8.48, 9.69], "La12": [0.52, 1.26, 6.33], "La13": [2.7, 1.99, 9.97], "La16": [8.28, 11.65, 2.72], "La17": [4.97, 6.0, 12.14], "La23": [4.65, 5.58, 8.4], "La25": [4.65, 12.56, 3.77], "La27": [1.68, 5.5, 10.49], "La28": [0.95, 11.37, 9.85], "La29": [7.06, 2.51, 3.95], "La32": [10.62, 10.81, 6.41], "La34": [1.56, 3.09, 1.29], "La36": [11.42, 4.58, 8.72], "La37": [3.88, 2.63, 6.26], "La38": [5.08, 2.47, 0.68], "O42": [3.21, 7.46, 3.75], "O44": [0.95, 1.54, 11.81], "O46": [6.31, 6.81, 7.37], "O47": [10.54, 4.88, 6.54], "O49": [9.11, 6.85, 8.79], "O51": [5.68, 9.66, 6.54], "O52": [8.17, 3.94, 8.38], "O53": [4.25, 3.25, 8.51], "O54": [3.03, 3.8, 11.58], "O55": [4.37, 4.96, 5.99], "O58": [2.16, 9.66, 8.98], "O61": [1.57, 3.24, 5.7], "O62": [6.06, 7.27, 4.16], "O66": [8.75, 0.83, 4.2], "O67": [3.63, 12.72, 5.82], "O73": [3.66, 6.65, 10.36], "O76": [1.73, 0.48, 8.18], "O78": [1.11, 3.7, 9.27], "O79": [11.23, 2.34, 8.06], "O80": [6.38, 4.23, 2.38], "O81": [6.68, 11.53, 4.5], "O82": [7.91, 13.07, 10.52], "O83": [10.47, 4.39, 11.07], "O89": [8.49, 4.28, 4.57], "O90": [7.46, 9.4, 2.34], "O92": [10.43, 8.46, -0.13], "O93": [3.2, 4.73, 1.98], "O94": [3.12, 6.99, 7.63], "O96": [3.13, 1.33, 1.65], "O98": [5.69, 12.52, 8.42], "O99": [9.38, 12.57, 7.63], "O103": [12.28, 7.03, 9.55], "Ga105": [1.08, 5.1, 5.85]}}]}